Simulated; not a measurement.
{"formula": "BaY2Te4", "space_group": "Pnma", "property": "point defect", "of": {"defect": "Fe on Y's site", "site": ["Y", "4c", 0.059, 0.25, 0.3906]}, "method": {"name": "r²SCAN+rVV10 supercell at one k-point, searched from several starting structures in PBEsol, corrected for its size, and set against HSE06's band edges", "program": "VASP 6.6.1, with our DFT code for the band edges and the permittivity, and pydefect 0.10.1 for the correction", "known_error": "Twenty-nine levels of Ti to Cu, nearly all in tetrahedral semiconductors, were 0.2 eV from measured ones on average, but both in gaps of over 3.5 eV were 0.8 too high; formation energies were 0.5 eV off for Schottky and Frenkel pairs, nearly all in halides, and a like calculation of neutral oxygen vacancies was 0.8 eV off."}, "notes": ["Charges from +3 to −3 were calculated, in a supercell of 84 atoms whose images lie 13.4 Å apart. There, at one mean-value k-point, away from Γ, VASP relaxed 38 defect structures with PBEsol, and then, with r²SCAN+rVV10, the best at each charge that the defect held. A relaxation stops, often at its first step in the second functional, once it is predicted to gain under 4 meV more in the first or 8 meV in the second, and that gain is counted. One that runs out of steps may have up to 50 meV left. The size correction (after Kumagai and Oba) uses a static permittivity of 14.2 to 15.8 by axis. Of two sites it is on the one that is lowest at a charge of −1, by 0.00 eV in PBEsol. Its other charges were started only there, and on another site its levels may differ.", "Only the nearest neighbours are listed, so longer bonds may be left out.", "The remaining notes are on the crystal's structure and ground state.", "Without spin–orbit coupling, a narrow gap in r²SCAN+rVV10 of a compound of Sb, Te, Hg or Tl can be too wide as well as too narrow.", "With spin–orbit coupling a gap in r²SCAN+rVV10 is usually too narrow, so it needn't be nearer the real one than the gap without."], "caution": "Some of these results are doubtful; see the notes after them.", "values": {"stable_charges": null, "transition_levels": null, "formation_energy_with_fermi_level_at_valence_band_top_eV": null, "formation_energy_with_fermi_level_in_mid_gap_eV": null}, "structure": {"cell": {"a": 13.708, "b": 4.458, "c": 16.193}, "sites": [["Ba", "4c", 0.2385, 0.25, 0.1695], ["Y", "4c", 0.059, 0.25, 0.3906], ["Y", "4c", 0.0815, 0.25, 0.9036], ["Te", "4c", 0.0914, 0.25, 0.5765], ["Te", "4c", 0.2956, 0.25, 0.8387], ["Te", "4c", 0.3723, 0.25, 0.5292], ["Te", "4c", 0.4726, 0.25, 0.284]], "relaxed_in": "r²SCAN+rVV10", "starting_structure": "a measured one from the Crystallography Open Database"}, "ground_state": {"method": "r²SCAN+rVV10", "program": "our DFT code", "energy_above_hull_meV_per_atom": 0, "magnetic_order": "none"}, "notes_on_the_results": {"notes": ["The band edges are HSE06's, by our DFT code, 1.4 eV apart. Aligned by the mean electrostatic potential, HSE06's valence-band top lies 0.22 eV below r²SCAN+rVV10's, and its conduction-band bottom 0.11 eV above r²SCAN+rVV10's, whose gap is 1.08 eV with the supercell's settings. These values leave out spin–orbit coupling, which narrows the ground state's gap by 0.20 eV. Unless it is said below, a deep level stays put while those edges move, so its depth changes by that edge's shift.", "The defect's levels aren't settled, since at a charge of +1, −2 and −3 a run didn't finish or didn't settle.", "The study goes on without counting those runs of the defect, so none of the numbers below is settled. That leaves no calculated state at a charge of −3, though one there may be stable. It may lie far lower, so any formation energy below may be far too high, and any charge beyond those that were calculated is a guess. As the Fermi level rises through the gap, the defect's charge goes from 0 to −1. (0/−1) lies 0.56 eV above the valence-band top and 0.84 eV below the conduction-band bottom.", "At a charge of −1, with four unpaired electrons and 94% of the atoms' spin on one Fe, it has 6 Te at 2.88 to 3.00 Å, where Y had 6 Te at 3.04 to 3.11 Å. At a charge of 0, with five unpaired electrons and 84% of the atoms' spin on one Fe, it has 6 Te at 2.79 to 2.95 Å, where Y had 6 Te at 3.04 to 3.11 Å.", "Formation energy, not settled: 0.96 eV with the Fermi level in mid-gap (1.09 eV at the valence-band top and 0.25 eV at the conduction-band bottom), under the conditions of growth that favour the defect most, with chemical potentials, counted from the elements at 0 K, of −0.10 eV for Fe and −4.20 eV for Y, in equilibrium with solid BaTe from the Materials Project, solid FeTe₂ from the Materials Project and solid FeTe from the Materials Project.", "At a charge of 0 the defect can capture an electron from the conduction-band bottom, which frees 0.84 eV. Its luminescence isn't settled, since its levels aren't, so these numbers are only for information. The atoms then move, by 2.3 amu^½ Å in mass-weighted distance, and give 0.21 eV to phonons, so the emission peaks at 0.63 eV. Of that relaxation, 0.09 eV is the correction for the cell's size, mostly for the ions' polarisation beyond it. The motion and its forces are only those within the cell. By the forces that set off that motion, the phonons' mean energy is 17 meV, and so the Huang–Rhys factor is 13. That makes the band 0.14 eV wide at half its height in the cold, and 0.25 eV at 300 K. The two states' parabolas cross 0.47 eV up, which is the classical barrier to capture without light. Any error in HSE06's gap passes into these energies.", "At a charge of +1, 0, −2 and −3 at least one starting structure didn't settle, or rearranged the whole cell, and is left out. Where Fe has a partly filled d or f shell, its levels are less sure, since r²SCAN misplaces such a shell.", "The remaining notes are on the crystal's structure and ground state.", "The ground state's band edges weren't searched for again with spin–orbit coupling, so its gap with that may be too wide."]}, "run_times": {"this_property": ["Our DFT code, r²SCAN single point (28 atoms, 12 k-points): 37 s on 4 vCPUs (AMD EPYC).", "Our DFT code, r²SCAN single point (28 atoms, 60 k-points): 29 s on 16 vCPUs (AMD EPYC).", "Our DFT code, r²SCAN single point with band energies, 2 runs (28 atoms, 12 k-points): 16 s (bands at 7 k-points) and 62 s (bands at 76 k-points) on 16 vCPUs (AMD EPYC).", "Our DFT code, HSE06 single point with band energies (28 atoms, 6 k-points, bands at 2 k-points): 6.2 min on 32 vCPUs (Intel Xeon).", "Our DFT code, r²SCAN single point with band energies (28 atoms, 24 k-points, bands at 4 k-points): 62 s on 4 vCPUs (Intel Xeon Platinum 8259CL).", "Our DFT code, r²SCAN DFPT Γ-point phonons, permittivity and Born charges with their ground state (28 atoms, 24 k-points, further k-points of its own for the field's response): 13 s on one H100 GPU.", "pydefect, finite-size charge corrections, 34 runs: 2 to 4 s each on 4 vCPUs, summing to 85 s.", "Its runs, timed or not, include those on the perfect crystal, and any on an element, but not those behind its hull of competing phases."]}}